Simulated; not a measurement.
{"formula": "Ba6AuGa2N", "space_group": "P2_1/c", "property": "Bader charges", "method": {"name": "r²SCAN, with Bader's analysis of the density", "program": "our DFT code", "known_error": "In our tests on over 100 crystals, our DFT code's and VASP's mean charges of an element differed by 0.01 e in the median, and by about 0.3 e at most, in perchlorates, where our DFT code's match a calculation with all the electrons."}, "notes": ["A Bader charge is not an oxidation state: in a salt it's usually smaller, and in an alloy it also counts how the atoms share the space.", "Our own script averages the atoms' charges, and gives any maximum of the density on a bond between two like atoms of a non-metal or metalloid to those atoms.", "Electrons between the atoms, as in an electride, count as an atom's unless the density has a maximum there.", "The values leave out spin–orbit coupling.", "The remaining notes are on the crystal's structure and ground state.", "r²SCAN can give a metal moments that are too large, or that the real one lacks, and can choose the wrong order."], "values": {"mean_charges_e": {"Ba": 1.12, "Au": -1.2, "Ga": -1.82, "N": -1.86}, "mean_basin_volumes_Å3": {"Ba": 33.9, "Au": 41.5, "Ga": 57.8, "N": 20.6}}, "structure": {"cell": {"a": 7.886, "b": 8.43, "c": 13.888, "beta": 124.31}, "sites": [["Ba", "4e", 0.1549, 0.169, 0.4441], ["Ba", "4e", 0.2855, 0.7122, 0.4478], ["Ba", "4e", 0.3759, 0.0296, 0.2725], ["Au", "2a", 0, 0, 0], ["Ga", "4e", 0.2244, 0.0821, 0.7526], ["N", "2d", 0.5, 0, 0.5]], "relaxed_in": "r²SCAN", "starting_structure": "a calculated one from the Alexandria database"}, "ground_state": {"method": "r²SCAN", "program": "our DFT code", "energy_above_hull_meV_per_atom": 74, "magnetic_order": "ferromagnetic"}, "run_times": {"this_property": ["Our DFT code, r²SCAN single point with Bader charges (20 atoms, 140 k-points, spin-polarised): 4.3 min on 16 vCPUs (Intel Xeon)."]}}